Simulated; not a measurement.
{"formula": "NaLiMn(CO3)(PO4)", "space_group": "P2_1", "property": "Bader charges", "method": {"name": "r²SCAN+U (U = 1.7 eV on Mn), with Bader's analysis of the density", "program": "our DFT code", "known_error": "In our tests on over 100 crystals, our DFT code's and VASP's mean charges of an element differed by 0.01 e in the median, and by about 0.3 e at most, in perchlorates, where our DFT code's match a calculation with all the electrons."}, "notes": ["Sites are numbered by element in the order of the structure's list, and are given only where an element's atoms differ by 0.05 e or more.", "A Bader charge is not an oxidation state: in a salt it's usually smaller, and in an alloy it also counts how the atoms share the space.", "Our own script averages the atoms' charges, and gives any maximum of the density on a bond between two like atoms of a non-metal or metalloid to those atoms.", "The remaining notes are on the crystal's structure and ground state.", "In our tests on oxides, the gap in r²SCAN with a U missed measured ones by 0.5 eV on average, and was about as often too wide as too narrow.", "r²SCAN+U can choose the wrong magnetic order, or give one to a crystal that really has none."], "caution": "The crystal's structure or ground state is in some doubt; see the notes after the results.", "structure": {"cell": {"a": 5.213, "b": 6.27, "c": 8.771, "beta": 90.55}, "sites": [["Na", "2a", 0.2184, 0, 0.2635], ["Li", "2a", 0.2329, 0.4664, 0.3136], ["Mn", "2a", 0.2268, 0.7997, 0.8544], ["C", "2a", 0.2842, 0.7603, 0.5665], ["P", "2a", 0.302, 0.2978, 0.9359], ["O", "2a", 0.0752, 0.7894, 0.6486], ["O", "2a", 0.1845, 0.2986, 0.0946], ["O", "2a", 0.2148, 0.4915, 0.8413], ["O", "2a", 0.2215, 0.1037, 0.8403], ["O", "2a", 0.2662, 0.7253, 0.4266], ["O", "2a", 0.3993, 0.8028, 0.0481], ["O", "2a", 0.4934, 0.7684, 0.6438]], "relaxed_in": "r²SCAN+U (U = 1.7 eV on Mn)", "starting_structure": "a calculated one from the Materials Project"}, "values": {"mean_charges_e": {"Na": 0.9, "Li": 0.92, "Mn": 1.89, "C": 2.39, "P": 3.88, "O": -1.43}, "charges_of_unlike_sites_e": {"O1": -1.24, "O2": -1.58, "O3": -1.5, "O4": -1.48, "O5": -1.35, "O6": -1.49, "O7": -1.34}, "mean_basin_volumes_Å3": {"Na": 8.6, "Li": 3.4, "Mn": 8.3, "C": 3.4, "P": 2.8, "O": 16.2}}, "ground_state": {"method": "r²SCAN+U", "program": "our DFT code", "energy_above_hull_meV_per_atom": 12, "magnetic_order": "ferromagnetic", "kind_of_order_is_decided_in_this_method": false}, "notes_on_the_results": {"notes": ["The basins leave out 3% of the cell, where the density is under 0.001 electrons per bohr³.", "The remaining notes are on the crystal's structure and ground state.", "The magnetic order is undecided, since the lowest states are too close to rank with confidence."]}, "run_times": {"this_property": ["Our DFT code, r²SCAN+U single point with Bader charges (24 atoms, 144 k-points, spin-polarised): 80 s on 16 vCPUs (Intel Xeon)."]}}